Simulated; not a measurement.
{"material": "amorphous SiO₂/largely crystalline HfO₂ with an oxide layer of 75% Sc and 25% In", "family": "dipole layers between amorphous silica and largely crystalline hafnia", "design": {"dopant": "Sc", "codopant": "In", "share": 25}, "added_cations_1e14_per_cm2": {"In": 1.81, "Sc": 5.44}, "method": "Learned potentials made this structure. NEP89 quenched the two films, and PET-MAD relaxed them, and then, with every mass set to 25 u, melted the middle of the stack at 5000 K, held it at 3200 K for 4.5 ps, cooled it to 1400 K in 9 ps and then to 100 K, and relaxed it. r²SCAN at 500 eV (PAW, Γ point, dipole correction) then relaxed it for up to 12 steps, towards 0.12 eV/Å. Atoms tagged 0 stayed where the potentials put them, and those tagged 2 moved as one body. The undoped stacks' and crystalline oxides' values were calculated beforehand in the DFT code, with the same PAW files. A threshold shift is the vacuum step of a blank, which is the same stack with a layer of HfO₂, less this stack's.", "check_against_measurements": "This method missed its check: for six elements, differences between mean shifts were 0.32 V off, where 0.25 was allowed and predicting no change gives 0.44. That supports a large change's direction, and not its size. The other quantities are unchecked. No measured shift was compared for In. Measured with Sc alone, in other stacks: −0.05 V for a whole film of its oxide, with fixed charge taken out (Adachi et al., ECS Transactions 11(4), 157, 2007).", "limits": "There is no silicon channel, gate metal or fixed charge, and the layer was put at the interface by hand. The potentials have no explicit long-range electrostatics. PET-MAD's energies favour large dipoles more than r²SCAN's do, so it probably exaggerates differences between layers. The slab's free faces can set its gap. The melt's height is fixed by an assumed volume for each oxide, which the added thickness mostly repeats.", "note": "This is one small glass. Its step scatters from glass to glass by 0.6 to 1.2 V, depending on the layer, so only the mean of many is a prediction. A state's shares are as the DFT code divides it among the atoms, and another division would give other shares.", "zero_of_the_shifts": "The blank only adds HfO₂ to HfO₂, which should shift nothing, yet its vacuum step lies 0.26 ± 0.05 V from that of the stack with no layer, for an unknown cause. So the zero of these shifts is unsure by about that much, and those from the blank were mostly more negative than the measured ones. This layer's mean shift is negative from the blank and positive from the stack with no layer, so the calculation doesn't show which way it moves a threshold.", "threshold_shift_of_all_cells_V": {"mean": -0.006, "standard_error": 0.071, "cells": 124, "mean_from_the_stack_with_no_layer": 0.261}, "r2SCAN": {"vacuum_step_hafnia_less_silica_eV": -1.538, "slab_gap_eV": 3.742, "highest_filled_state_shares": {"O": 0.96, "Si": 0.0, "Hf": 0.04, "Sc": 0.0, "In": 0.0}, "lowest_empty_state_shares": {"O": 0.49, "Si": 0.02, "Hf": 0.1, "Sc": 0.1, "In": 0.29}, "threshold_shift_V": -0.461, "largest_force_left_eV_per_angstrom": 0.296, "dopants": {"In": {"effective_coordination_number": 4.27, "oxygen_bond_angstrom": 2.094, "share_of_its_oxygens_on_Si": 0.22, "share_of_its_oxygens_on_Hf": 0.89}, "Sc": {"effective_coordination_number": 4.63, "oxygen_bond_angstrom": 2.072, "share_of_its_oxygens_on_Si": 0.26, "share_of_its_oxygens_on_Hf": 0.74}}, "Si_O_Si_bridges": 43, "oxygens_on_one_Si": 10, "O_O_bonds": 0}, "HSE06_on_that_structure": {"vacuum_step_hafnia_less_silica_eV": -1.647, "slab_gap_eV": 4.878}, "structure_from_the_learned_potentials": {"cell_angstrom": [10.5, 10.5, 29.0], "elements": "O O O O Si O O Si O O O Si O O Si O O Si O O O O O O O O O O Si O Si O Si O O Si O Si O O O O Si O Si O O Si O O Si Si Si O O Si O O O O O Si Si O Si Si O Si Si Si O O O O O O O O O O O Hf Hf O Hf Hf O O O O O O O O O O O O O Hf O Hf O Hf O O O Hf O O O O Hf O O O O O Hf O Hf O Hf Hf Hf Hf Hf Hf Hf Hf O O O Hf Hf O O Hf O O O Hf O Hf O Sc Sc O O O O O O O Sc O Sc O O O Sc In Sc In", "tags": "10111101010011110011001101001001100010001001010101010111000000010100100111211111222121211122212122222212121112221111221211211111212212222222111211111111111111111111", "positions_angstrom": [[0.727, 1.674, 10.08], [8.316, 8.392, 5.514], [4.18, 3.9, 11.775], [0.988, 10.094, 12.536], [3.703, 7.685, 13.378], [3.349, 4.774, 15.648], [6.318, 6.711, 5.336], [4.504, 2.37, 11.492], [1.421, 1.264, 5.59], [6.485, 0.12, 10.377], [6.534, 1.057, 6.014], [5.37, 5.598, 6.027], [4.007, 9.734, 10.19], [4.394, 5.503, 9.845], [8.924, 7.52, 11.042], [0.16, 2.76, 12.277], [9.181, 1.003, 5.656], [1.27, 0.757, 8.886], [7.486, 10.324, 12.88], [8.577, 1.551, 11.137], [0.269, 9.429, 5.79], [5.67, 9.144, 5.822], [7.924, 7.389, 12.359], [3.193, 7.596, 8.776], [2.613, 5.385, 7.63], [4.258, 7.145, 14.825], [7.86, 4.992, 8.192], [8.038, 2.604, 7.372], [4.84, 5.354, 11.417], [3.978, 0.631, 5.79], [2.709, 4.539, 6.246], [9.152, 6.179, 10.162], [2.756, 8.778, 9.783], [3.137, 3.019, 6.543], [5.168, 0.045, 8.088], [8.206, 8.943, 8.414], [1.492, 9.72, 9.386], [0.126, 0.5, 6.173], [1.202, 4.577, 5.654], [2.591, 0.856, 7.96], [0.131, 1.553, 14.819], [9.595, 8.329, 7.836], [6.825, 8.054, 6.097], [4.172, 6.526, 12.32], [2.78, 1.459, 6.459], [4.601, 1.865, 9.952], [8.992, 4.563, 5.852], [4.596, 5.746, 15.543], [10.44, 6.802, 5.862], [3.372, 1.524, 12.267], [10.389, 5.257, 6.335], [1.22, 8.54, 12.279], [3.793, 6.082, 8.471], [10.292, 7.884, 11.854], [9.485, 3.643, 9.938], [7.22, 0.835, 11.643], [3.939, 5.173, 5.358], [8.042, 10.459, 7.849], [7.034, 8.044, 7.726], [0.086, 0.824, 7.785], [4.993, 6.322, 7.428], [9.786, 8.22, 6.22], [7.77, 4.099, 6.842], [8.368, 8.69, 10.025], [9.235, 4.966, 9.061], [5.055, 0.315, 9.639], [6.305, 4.276, 6.184], [5.329, 0.082, 6.465], [9.969, 2.425, 10.888], [7.97, 1.132, 6.737], [10.423, 5.112, 7.969], [2.26, 8.075, 11.128], [8.023, 3.701, 14.631], [9.312, 3.546, 20.019], [5.686, 7.046, 23.61], [2.923, 5.355, 18.563], [5.789, 4.885, 14.853], [2.791, 0.733, 14.597], [4.532, 0.069, 20.028], [1.625, 6.887, 16.375], [8.448, 1.794, 21.848], [1.728, 8.791, 23.237], [4.315, 0.043, 22.137], [4.84, 0.859, 17.605], [9.562, 3.545, 22.137], [5.021, 5.196, 18.946], [5.727, 5.289, 21.654], [0.416, 5.064, 18.464], [4.163, 8.61, 17.839], [6.869, 8.855, 18.328], [8.128, 7.041, 23.663], [2.876, 0.042, 23.661], [3.199, 5.293, 21.849], [1.7, 7.851, 19.304], [0.435, 7.044, 23.609], [5.585, 3.463, 17.772], [5.686, 3.542, 23.612], [0.478, 8.791, 21.652], [2.876, 3.542, 23.664], [1.728, 5.292, 23.236], [8.127, 0.042, 23.661], [6.98, 8.791, 23.238], [9.995, 1.38, 17.379], [1.728, 1.79, 23.237], [9.807, 6.818, 20.008], [0.476, 5.293, 21.65], [4.483, 3.539, 20.034], [1.441, 5.947, 19.848], [4.517, 6.968, 20.016], [3.199, 1.794, 21.848], [8.45, 8.792, 21.848], [8.448, 5.293, 21.847], [10.095, 7.041, 15.934], [7.153, 1.23, 18.879], [2.073, 10.338, 16.918], [5.032, 1.888, 15.193], [8.127, 3.544, 23.664], [5.726, 1.784, 21.655], [2.273, 8.416, 17.469], [0.476, 1.783, 21.653], [3.297, 1.416, 16.376], [6.88, 9.024, 15.645], [6.979, 1.79, 23.239], [8.019, 8.728, 13.993], [5.237, 8.758, 19.476], [8.784, 5.169, 18.842], [9.038, 1.829, 19.01], [1.775, 4.746, 16.846], [4.313, 3.544, 22.141], [6.471, 3.102, 15.933], [2.876, 7.042, 23.662], [5.727, 8.79, 21.654], [9.574, 0.102, 19.939], [9.565, 0.043, 22.135], [6.979, 5.292, 23.239], [3.199, 8.792, 21.847], [0.436, 3.544, 23.606], [4.314, 7.044, 22.138], [5.686, 0.043, 23.61], [0.435, 0.043, 23.609], [5.234, 6.164, 17.004], [5.332, 1.842, 19.348], [6.924, 5.882, 18.919], [9.565, 7.043, 22.135], [2.047, 7.824, 13.535], [6.982, 7.314, 16.975], [1.344, 1.386, 13.155], [5.933, 1.804, 12.223], [8.463, 3.645, 17.531], [0.04, 4.908, 15.754], [9.795, 8.87, 14.868], [7.608, 1.471, 16.092], [4.422, 9.115, 13.201], [8.139, 6.794, 14.925], [4.508, 0.526, 13.605], [2.094, 2.799, 17.007], [0.176, 0.033, 16.095], [0.044, 8.748, 17.328], [8.86, 6.693, 17.406], [6.413, 5.2, 11.71], [6.647, 0.042, 17.006], [10.199, 8.763, 19.416], [9.532, 2.984, 15.769], [7.388, 5.369, 13.492]]}, "structure_after_r2SCAN": {"cell_angstrom": [10.5, 10.5, 29.0], "elements": "O O O O Si O O Si O O O Si O O Si O O Si O O O O O O O O O O Si O Si O Si O O Si O Si O O O O Si O Si O O Si O O Si Si Si O O Si O O O O O Si Si O Si Si O Si Si Si O O O O O O O O O O O Hf Hf O Hf Hf O O O O O O O O O O O O O Hf O Hf O Hf O O O Hf O O O O Hf O O O O O Hf O Hf O Hf Hf Hf Hf Hf Hf Hf Hf O O O Hf Hf O O Hf O O O Hf O Hf O Sc Sc O O O O O O O Sc O Sc O O O Sc In Sc In", "tags": "10111101010011110011001101001001100010001001010101010111000000010100100111211111222121211122212122222212121112221111221211211111212212222222111211111111111111111111", "positions_angstrom": [[0.662, 1.625, 10.104], [8.316, 8.392, 5.514], [4.021, 3.812, 11.742], [0.873, 9.904, 12.392], [3.696, 7.472, 13.35], [2.86, 4.506, 15.42], [6.318, 6.711, 5.336], [4.364, 2.274, 11.507], [1.421, 1.264, 5.59], [6.4, 0.063, 10.423], [6.534, 1.057, 6.014], [5.37, 5.598, 6.027], [3.954, 9.662, 10.221], [4.397, 5.395, 9.784], [8.838, 7.509, 11.017], [0.02, 2.655, 12.316], [9.181, 1.003, 5.656], [1.27, 0.757, 8.886], [7.269, 10.277, 12.961], [8.458, 1.521, 11.172], [0.269, 9.429, 5.79], [5.67, 9.144, 5.822], [7.653, 7.489, 12.112], [3.214, 7.59, 8.755], [2.613, 5.385, 7.63], [4.204, 6.701, 14.701], [7.86, 4.992, 8.192], [8.038, 2.604, 7.372], [4.766, 5.213, 11.354], [3.978, 0.631, 5.79], [2.709, 4.539, 6.246], [9.103, 6.187, 10.116], [2.696, 8.726, 9.766], [3.137, 3.019, 6.543], [5.168, 0.045, 8.088], [8.206, 8.943, 8.414], [1.48, 9.713, 9.36], [0.126, 0.5, 6.173], [1.202, 4.577, 5.654], [2.591, 0.856, 7.96], [-0.184, 1.155, 14.728], [9.595, 8.329, 7.836], [6.825, 8.054, 6.097], [4.119, 6.444, 12.169], [2.78, 1.459, 6.459], [4.49, 1.781, 9.97], [8.992, 4.563, 5.852], [4.231, 5.292, 15.477], [10.44, 6.802, 5.862], [3.251, 1.415, 12.286], [10.389, 5.257, 6.335], [1.132, 8.346, 12.22], [3.793, 6.082, 8.471], [10.191, 7.66, 11.93], [9.45, 3.624, 9.947], [7.108, 0.786, 11.697], [3.939, 5.173, 5.358], [8.042, 10.459, 7.849], [7.034, 8.044, 7.726], [0.086, 0.824, 7.785], [4.993, 6.322, 7.428], [9.786, 8.22, 6.22], [7.77, 4.099, 6.842], [8.431, 8.749, 10.009], [9.235, 4.966, 9.061], [4.992, 0.251, 9.646], [6.305, 4.276, 6.184], [5.329, 0.082, 6.465], [9.875, 2.377, 10.886], [7.97, 1.132, 6.737], [10.423, 5.112, 7.969], [2.115, 7.919, 11.012], [7.703, 3.088, 14.65], [8.59, 3.162, 19.862], [4.947, 6.686, 23.481], [2.332, 5.008, 18.451], [5.453, 4.322, 14.979], [2.578, 0.423, 14.439], [3.766, -0.307, 19.951], [1.065, 6.63, 16.165], [7.71, 1.435, 21.719], [0.99, 8.432, 23.108], [3.576, -0.317, 22.008], [4.031, 0.491, 17.643], [8.823, 3.185, 22.008], [4.435, 4.828, 18.928], [4.988, 4.93, 21.525], [-0.176, 4.74, 18.315], [3.526, 8.25, 17.67], [6.161, 8.563, 18.325], [7.389, 6.681, 23.534], [2.137, -0.317, 23.532], [2.46, 4.933, 21.72], [1.063, 7.479, 19.176], [-0.304, 6.685, 23.48], [5.084, 3.098, 17.786], [4.947, 3.182, 23.483], [-0.261, 8.431, 21.522], [2.137, 3.182, 23.535], [0.989, 4.932, 23.107], [7.388, -0.318, 23.532], [6.242, 8.432, 23.109], [9.668, 1.202, 17.325], [0.99, 1.431, 23.108], [9.124, 6.467, 19.865], [-0.262, 4.933, 21.521], [3.736, 3.19, 19.927], [0.832, 5.578, 19.728], [3.821, 6.62, 19.904], [2.46, 1.434, 21.719], [7.712, 8.432, 21.718], [7.709, 4.934, 21.718], [9.475, 6.71, 15.763], [6.424, 0.868, 18.869], [1.426, 9.998, 16.676], [4.878, 1.181, 15.403], [7.388, 3.184, 23.535], [4.988, 1.425, 21.526], [1.621, 8.11, 17.332], [-0.263, 1.424, 21.524], [2.689, 1.031, 16.274], [6.381, 8.562, 15.661], [6.24, 1.431, 23.11], [7.434, 8.449, 13.846], [4.499, 8.432, 19.389], [8.194, 4.85, 18.735], [8.338, 1.48, 18.757], [1.323, 4.525, 16.678], [3.574, 3.184, 22.012], [6.261, 2.639, 16.109], [2.137, 6.682, 23.533], [4.988, 8.431, 21.525], [8.869, -0.227, 19.78], [8.826, -0.316, 22.006], [6.24, 4.933, 23.11], [2.46, 8.433, 21.718], [-0.303, 3.185, 23.477], [3.575, 6.685, 22.009], [4.947, -0.316, 23.481], [-0.304, -0.317, 23.48], [4.647, 5.74, 16.998], [4.632, 1.48, 19.297], [6.34, 5.582, 18.878], [8.826, 6.684, 22.006], [2.067, 7.727, 13.46], [6.304, 7.009, 17.065], [1.141, 1.164, 13.092], [5.803, 1.763, 12.251], [7.874, 3.261, 17.394], [-0.441, 4.617, 15.628], [9.188, 8.583, 14.77], [7.308, 0.888, 16.378], [4.564, 8.844, 13.312], [7.839, 6.397, 14.518], [4.374, 0.315, 13.593], [1.501, 2.558, 16.657], [-0.558, -0.306, 16.011], [-0.603, 8.393, 17.238], [8.18, 6.266, 17.183], [6.318, 4.975, 11.723], [5.863, -0.346, 16.858], [9.57, 8.435, 19.323], [9.383, 2.651, 15.728], [7.071, 4.735, 13.573]]}, "run_times": ["melt and quench of 2 cells with the learned potential PET-MAD, 64 runs (164 atoms): 2,433 to 5,319 s each on 4 vCPUs (AMD EPYC, Intel Xeon).", "r²SCAN relaxation, 126 runs (164 atoms): 102 to 1,076 s each on 16 vCPUs (AMD EPYC, Intel Xeon).", "HSE06 single point, 4 runs (164 atoms): 652 to 1,494 s each on 16 vCPUs (AMD EPYC, Intel Xeon)."]}